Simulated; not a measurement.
{"formula": "Sc4InBiN2", "space_group": "P-6m2", "property": "relaxed structure and formation energy", "method": {"name": "r²SCAN", "program": "dft", "known_error": "On compounds other than oxides and halides in our tests, it missed measured formation enthalpies by 0.06 eV per atom and volumes by 1.6% on average. Its competing phases and elements may have used any of our builds. Put on one zero, their energies agreed within 0.13 meV per atom in nine of ten, but about one magnetic run in fifty ended in another state."}, "notes": ["A learned potential took the relaxation's first steps, and DFT finished it. No distortion of lower symmetry was looked for, except any that an order of spins or orbitals brings, so the crystal may be unstable against one.", "The values with spin–orbit coupling rest on a further run, with no atom moved. All the others leave it out.", "The hull is built from a list of measured and predicted phases of these elements, in the same method. Most of those were relaxed by a learned potential and then loosely by DFT, which in a few left the potential's cell as it was.", "In our tests the cohesive energies of 22 transition metals missed by 0.4 eV per atom on average, and a compound carries its elements' errors in proportion.", "Without spin–orbit coupling, which lowers free atoms of Tl, Pb, Bi and Po, the cohesive energy is too high.", "The states at the Fermi level are averaged over about 0.1 eV.", "A label such as Sc1 counts that element's sites, in the structure's order.", "Our list of phases has no other structure of this formula, so none was compared."], "structure": {"cell": {"a": 3.332, "c": 14.512}, "sites": [["Sc", "2g", 0, 0, 0.3314], ["Sc", "2h", "1/3", "2/3", 0.1706], ["In", "1a", 0, 0, 0], ["Bi", "1d", "1/3", "2/3", 0.5], ["N", "2i", "2/3", "1/3", 0.2535]], "relaxed_in": "r²SCAN", "before_relaxation": {"source": "a calculated one from the Open Quantum Materials Database", "space_group": "P-6m2", "cell": {"a": 3.326, "c": 14.603}, "sites": [["Sc", "2g", 0, 0, 0.3299], ["Sc", "2h", "1/3", "2/3", 0.1697], ["In", "1a", 0, 0, 0], ["Bi", "1d", "1/3", "2/3", 0.5], ["N", "2i", "2/3", "1/3", 0.2518]]}}, "values": {"formation_energy_eV_per_atom": -1.306, "energy_above_hull_meV_per_atom": 138, "cohesive_energy_eV_per_atom": 5.1, "band_gap_eV": 0.0, "states_at_fermi_level_per_eV_per_atom": 0.48, "unenhanced_sommerfeld_coefficient_mJ_per_K2_per_mol_of_atoms": 1.13, "density_g_per_cm3": 6.33, "volume_Å3_per_atom": 17.44, "magnetic_order": "none", "formation_energy_with_spin_orbit_eV_per_atom": -1.298, "band_gap_with_spin_orbit_eV": 0.0, "states_at_fermi_level_with_spin_orbit_per_eV_per_atom": 0.48, "dimensions_of_bonding": 3, "is_polar": false, "nearest_neighbours_Å": {"Sc–N": 2.23, "Sc–Bi": 3.11, "Sc–In": 3.14}, "neighbours": {"Sc1": "3 N at 2.23 Å, 9 Sc (3 at 3.02 and 6 at 3.33 Å) and 3 Bi at 3.11 Å", "Sc2": "3 N at 2.27 Å, 9 Sc (3 at 3.02 and 6 at 3.33 Å) and 3 In at 3.14 Å", "In": "6 Sc at 3.14 Å and 6 In at 3.33 Å [anticuboctahedron]", "Bi": "6 Sc at 3.11 Å and 6 Bi at 3.33 Å [anticuboctahedron]", "N": "6 Sc (3 at 2.23 and 3 at 2.27 Å) [NSc₆ octahedron, angles 84 to 97°]"}, "lowest_mixture_of_other_formulas": [{"formula": "ScN", "space_group": "Fm-3m", "share_of_atoms": 0.417, "formation_energy_eV_per_atom": -2.18, "structure_is_from": "the Materials Project"}, {"formula": "ScBi", "space_group": "P6_3/mmc", "share_of_atoms": 0.25, "formation_energy_eV_per_atom": -0.85, "structure_is_from": "our own calculations"}, {"formula": "Sc3InN", "space_group": "Pm-3m", "share_of_atoms": 0.208, "formation_energy_eV_per_atom": -1.271, "structure_is_from": "the Materials Project"}, {"formula": "ScIn2", "space_group": "Cmmm", "share_of_atoms": 0.125, "formation_energy_eV_per_atom": -0.467, "structure_is_from": "the Materials Project"}], "energy_above_that_mixture_meV_per_atom": 138}, "notes_on_the_results": {"notes": ["Through its 3 N, each Sc shares edges with 3 Sc, and corners with 9 Sc (Sc–N–Sc 94 to 178°). That count leaves out In and Bi.", "The formation energy is relative to hcp Sc (ferromagnetic in r²SCAN, unlike the real metal; the moments lower that metal by about 40 meV per Sc atom), tetragonal In, rhombohedral Bi and N₂ molecules.", "No lower state came from starting with parallel or opposed spins."]}, "run_times": {"relaxation_and_ground_state": ["The learned potential PET-MAD, first guess at the structure, which DFT may not use (8 atoms): 14 s on 4 vCPUs (AMD EPYC).", "r²SCAN single point, 11 runs (8 atoms): from 12 s (363 k-points, light settings) to 31 s (363 k-points, spin-polarised, light settings) on 4 vCPUs (Intel Xeon), summing to 4.1 min.", "r²SCAN single point, 2 runs (16 atoms, spin-polarised, light settings): 23 s (162 k-points) and 27 s (288 k-points) on 16 vCPUs (Intel Xeon).", "r²SCAN relaxation (8 atoms, 363 k-points, 5 steps): 26 s on 4 vCPUs (Intel Xeon).", "r²SCAN relaxation (8 atoms, 900 k-points, 5 steps): 19 s on 16 vCPUs (Intel Xeon).", "r²SCAN single point with band energies (8 atoms, 432 k-points, bands at 150 k-points): 43 s on 4 vCPUs (Intel Xeon).", "r²SCAN single point with density of states (8 atoms, 162 k-points, 1,296-point k-mesh for the density of states): 23 s on 4 vCPUs (Intel Xeon).", "r²SCAN+SOC single point with density of states (8 atoms, 162 k-points, 1,296-point k-mesh for the density of states): 17 s on 16 vCPUs (Intel Xeon).", "Together these used 46 vCPU-minutes."]}}